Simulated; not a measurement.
{"formula": "Y3Mg3Zn2Al", "space_group": "P-62m", "property": "plasma frequency and Fermi velocity", "method": {"name": "r²SCAN", "program": "The DFT code and BoltzTraP2 26.3.1", "known_error": "In our tests on 28 metals, its plasma frequencies missed the measured ones by 13% in the median and were mostly too high, most of all in the magnets Fe and FeSn, at 1.7 and 2.6 times the measured."}, "notes": ["BoltzTraP2 interpolated the bands from 231 irreducible k-points. The sums over the Fermi surface are at 300 K, without spin–orbit coupling. The plasma frequency is Drude's, unscreened. All electrons are taken to have one mean free path λ, which isn't calculated. Correlations that make electrons heavier are left out."], "values": {"plasma_frequency_eV": 3.04, "rms_fermi_velocity_1e5_m_per_s": 3.48, "resistivity_times_mean_free_path_1e-16_ohm_m2": 19.9, "lowest_plasma_frequency_eV": 2.68, "highest_plasma_frequency_eV": 3.65, "resistivity_times_mean_free_path_along_best_axis_1e-16_ohm_m2": 13.2, "resistivity_times_mean_free_path_along_worst_axis_1e-16_ohm_m2": 26.7}, "structure": {"cell": {"a": 7.326, "c": 4.464}, "sites": [["Y", "3f", 0.426, 0, 0], ["Mg", "3g", 0.7562, 0, 0.5], ["Zn", "2d", "1/3", "2/3", 0.5], ["Al", "1a", 0, 0, 0]], "relaxed_in": "r²SCAN", "starting_structure": "a calculated one from the Open Quantum Materials Database"}, "ground_state": {"method": "r²SCAN", "program": "dft", "energy_above_hull_meV_per_atom": 39, "magnetic_order": "none"}, "notes_on_the_results": {"notes": ["The plasma frequency is 2.68 eV in the ab plane and 3.65 along c, with a root mean square of 3.04. On their own k-mesh, these sums have 0.67 states per eV and atom at the Fermi level.", "The resistivity times λ is 26.7 × 10⁻¹⁶ Ω m² in the ab plane and 13.2 along c, with a harmonic mean of 19.9."]}, "run_times": {"this_property": ["r²SCAN single point with band energies, 2 runs (9 atoms, 243 k-points): 14 s (bands at 48 k-points) and 17 s (bands at 96 k-points) on 4 vCPUs (AMD EPYC).", "r²SCAN single point with band energies, 3 runs (9 atoms, 243 k-points): from 12 s (bands at 231 k-points) to 15 s (bands at 320 k-points) on 16 vCPUs (AMD EPYC), summing to 40 s.", "BoltzTraP2, band interpolation and Boltzmann transport, 3 runs (9 atoms): from 3 s (7 bands, 48 irreducible k-points) to 4 s (8 bands, 231 irreducible k-points) on 4 vCPUs (Intel Xeon), summing to 10 s.", "Together these used 13 vCPU-minutes."]}}